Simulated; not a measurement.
{"formula": "Ca7NbSi4O17F", "space_group": "Pc", "property": "point defect", "of": {"defect": "N on O's site", "site": ["O", "2a", 0.1131, 0.0306, 0.6942]}, "method": {"name": "r²SCAN supercell at one k-point, searched from several starting structures in PBEsol, corrected for its size, and set against HSE06's band edges", "program": "VASP 6.6.1, with our DFT code for the band edges and the permittivity, and pydefect 0.10.1 for the correction", "known_error": "Twenty-four acceptors' levels were 0.26 eV from measured ones on average, and mostly too deep; formation energies were 0.5 eV off for Schottky and Frenkel pairs, nearly all in halides, and a like calculation of neutral oxygen vacancies was 0.8 eV off."}, "notes": ["Charges from +1 to −1 were calculated, in a supercell of 120 atoms whose images lie 10.9 Å apart. There, at one mean-value k-point, away from Γ, VASP relaxed eleven defect structures with PBEsol, and then, with r²SCAN, the best at each charge that the defect held. A relaxation stops, often at its first step in the second functional, once it is predicted to gain under 4 meV more in the first or 8 meV in the second, and that gain is counted. One that runs out of steps may have up to 50 meV left. The size correction (after Kumagai and Oba) uses a static permittivity of 9.5 to 13.3 by axis. Of three sites it is on the one that is lowest at a charge of −1, by 0.01 and 0.94 eV in PBEsol. Its other charges were started only there, and on another site its levels may differ. Of the 17 sites that O has, only three were calculated.", "Only the nearest neighbours are listed, so longer bonds may be left out.", "The remaining notes are on the crystal's structure and ground state.", "In a wide-gap oxide of Ti, V, Nb, Ta, Mo or W, the gap in r²SCAN is typically 0 to 15% below the measured edge of absorption, by our tests."], "caution": "Some of these results are doubtful; see the notes after them.", "structure": {"cell": {"a": 7.382, "b": 10.436, "c": 10.824, "beta": 109.7}, "sites": [["Ca", "2a", 0, 0.1197, 0], ["Ca", "2a", 0.1358, 0.3345, 0.7345], ["Ca", "2a", 0.2054, 0.1479, 0.3773], ["Ca", "2a", 0.3299, 0.3643, 0.152], ["Ca", "2a", 0.5132, 0.1294, 0.9783], ["Ca", "2a", 0.647, 0.3466, 0.7478], ["Ca", "2a", 0.7135, 0.1677, 0.3908], ["Nb", "2a", 0.8258, 0.3603, 0.1271], ["Si", "2a", 0.0321, 0.4321, 0.4495], ["Si", "2a", 0.3347, 0.0535, 0.6924], ["Si", "2a", 0.4492, 0.4458, 0.4323], ["Si", "2a", 0.8959, 0.0581, 0.7018], ["O", "2a", 0.0158, 0.2805, 0.4687], ["O", "2a", 0.0565, 0.2629, 0.1862], ["O", "2a", 0.1131, 0.0306, 0.6942], ["O", "2a", 0.2602, 0.4733, 0.4776], ["O", "2a", 0.3155, 0.002, 0.5481], ["O", "2a", 0.3912, 0.2021, 0.727], ["O", "2a", 0.4181, 0.4694, 0.8011], ["O", "2a", 0.4561, 0.0348, 0.3138], ["O", "2a", 0.4541, 0.2974, 0.3941], ["O", "2a", 0.6244, 0.4877, 0.5627], ["O", "2a", 0.6418, 0.271, 0.1788], ["O", "2a", 0.7518, 0.2797, 0.9635], ["O", "2a", 0.7622, 0.0058, 0.5608], ["O", "2a", 0.8745, 0.2091, 0.7253], ["O", "2a", 0.9067, 0.4871, 0.3052], ["O", "2a", 0.9031, 0.0236, 0.3302], ["O", "2a", 1.0053, 0.4953, 0.0756], ["F", "2a", 0.233, 0.2528, 0.9564]], "relaxed_in": "r²SCAN", "starting_structure": "a measured one from the Crystallography Open Database"}, "values": {"stable_charges": null, "transition_levels": null, "formation_energy_with_fermi_level_at_valence_band_top_eV": null, "formation_energy_with_fermi_level_in_mid_gap_eV": null}, "ground_state": {"method": "r²SCAN", "program": "our DFT code", "energy_above_hull_meV_per_atom": 0, "magnetic_order": "none"}, "notes_on_the_results": {"notes": ["The band edges are HSE06's, by our DFT code, 5.6 eV apart. Aligned by the mean electrostatic potential, HSE06's valence-band top lies 0.78 eV below r²SCAN's, and its conduction-band bottom 0.45 eV above r²SCAN's, whose gap is 4.36 eV with the supercell's settings. Unless it is said below, a deep level stays put while those edges move, so its depth changes by that edge's shift.", "The defect's levels aren't settled, since at a charge of +1 a run didn't finish or didn't settle.", "The study goes on without counting those runs of the defect, so none of the numbers below is settled. As the Fermi level rises through the gap, the defect's charge goes from +1 to 0, then −1. (+1/0) lies 0.60 eV above the valence-band top and 4.98 eV below the conduction-band bottom. (0/−1) lies 2.51 eV above the valence-band top and 3.07 eV below the conduction-band bottom. A missing state could only deepen the acceptor level.", "At a charge of −1, it has 2 Si at 1.66 Å and 1 Ca at 2.51 Å, where O had 2 Si at 1.66 Å and 1 Ca at 2.53 Å. At a charge of 0, with one unpaired electron and 64% of the atoms' spin on one N, it has 2 Si at 1.71 Å and 1 Ca at 2.57 Å, where O had 2 Si at 1.66 Å and 1 Ca at 2.53 Å. At a charge of +1, it has 2 Si at 1.72 Å and 1 Ca at 2.57 Å, where O had 2 Si at 1.66 Å and 1 Ca at 2.53 Å.", "Formation energy, not settled: 2.13 eV with the Fermi level in mid-gap (1.80 eV at the valence-band top and −0.67 eV at the conduction-band bottom), under the conditions of growth that favour the defect most, with chemical potentials, counted from the elements at 0 K, of −1.03 eV for N and −3.75 eV for O, in equilibrium with N₂ gas at 1000 K and 1 bar, solid Ca₈Si₅O₁₈ from the Materials Project, solid Ca₄Si₂O₇F₂ from the Materials Project, solid NbN from the Materials Project and solid Ca₂SiO₄ from the Materials Project. Where the energy is below zero, the defect would form until it had moved the Fermi level.", "At a charge of 0 the defect can capture an electron from the conduction-band bottom, which frees 3.07 eV. Its luminescence isn't settled, since its levels aren't, so these numbers are only for information. The atoms then move, by 2.3 amu^½ Å in mass-weighted distance, and give 1.32 eV to phonons, so the emission peaks at 1.75 eV. Of that relaxation, 0.42 eV is the correction for the cell's size, mostly for the ions' polarisation beyond it. The motion and its forces are only those within the cell. By the forces that set off that motion, the phonons' mean energy is 79 meV, and so the Huang–Rhys factor is 17. That makes the band 0.76 eV wide at half its height in the cold, and 0.80 eV at 300 K. The two states' parabolas cross 0.58 eV up, which is the classical barrier to capture without light. Any error in HSE06's gap passes into these energies.", "At a charge of +1 at least one starting structure didn't settle, or rearranged the whole cell, and is left out."]}, "run_times": {"this_property": ["Our DFT code, r²SCAN single point (60 atoms, 20 k-points): 20 s on 16 vCPUs (AMD EPYC).", "Our DFT code, HSE06 single point with band energies (60 atoms, 6 k-points, bands at 3 k-points): 11 min on 16 vCPUs (AMD EPYC).", "Our DFT code, r²SCAN single point with band energies (60 atoms, 36 k-points, bands at 4 k-points): 36 s on 16 vCPUs (AMD EPYC).", "Our DFT code, r²SCAN DFPT Γ-point phonons, permittivity and Born charges with their ground state (60 atoms, 20 k-points, further k-points of its own for the field's response): 9.6 min on 16 vCPUs (AMD EPYC).", "pydefect, finite-size charge corrections, 11 runs: 2 to 4 s each on 4 vCPUs, summing to 30 s.", "Its runs, timed or not, include those on the perfect crystal, and any on an element, but not those behind its hull of competing phases."]}}